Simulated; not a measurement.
{"formula": "FePd2Ag", "space_group": "R-3m", "property": "magnetic moments under pressure", "method": {"name": "r²SCAN, from cells of slightly less and more volume with the shape and atoms relaxed, at 0 K", "program": "dft", "known_error": "In our tests of r²SCAN on three strongly magnetic metals, the net moment's fall with pressure was within 12% of the measured one in two of them, but three times too small in YFe₂, and in 29 crystals whose d ln m/d ln V was 1 or more, another meta-GGA found no magnetic order in half, and typically differed by a factor of two in the rest."}, "notes": ["The remaining notes are on the crystal's structure and ground state.", "r²SCAN puts the magnetic metals Cr, Fe and Co too low in energy beside many of their compounds, so one that has been made can seem unstable, most of all where that element is among its competing phases.", "r²SCAN can give a metal moments that are too large, or that the real one lacks, and can choose the wrong order."], "caution": "The crystal's structure or ground state is in some doubt; see the notes after the results.", "structure": {"cell": {"a": 2.788, "c": 26.609}, "sites": [["Fe", "3a", 0, 0, 0], ["Pd", "6c", 0, 0, 0.2561], ["Ag", "3b", 0, 0, 0.5]], "relaxed_in": "r²SCAN", "starting_structure": "a calculated one from the Alexandria database"}, "values": {"log_moment_slope_with_log_volume": 0.25, "hydrostatic_bulk_modulus_GPa": 150}, "ground_state": {"method": "r²SCAN", "program": "dft", "energy_above_hull_meV_per_atom": 50, "magnetic_order": "ferromagnetic", "kind_of_order_is_decided_in_this_method": false}, "notes_on_the_results": {"notes": ["With 2% less and more volume (steps of 0.02 in ln V), and the shape and atoms relaxed, in the same magnetic order, the pressure changes by +3.18 and −2.83 GPa, which is a bulk modulus of 150 GPa. Each 1% of volume changes a by 0.35% and c by 0.31%.", "The integral of the spin density's size, which is 1.02 μB per atom, changes by −0.50% when squeezed and by +0.52% when stretched, so d ln m/d ln V is 0.25. The net moment changes by −0.015 and +0.017 μB per formula unit.", "The remaining notes are on the crystal's structure and ground state.", "The magnetic order is undecided, since the lowest states are too close to rank with confidence."]}, "run_times": {"this_property": ["r²SCAN relaxation in a fixed cell, 7 runs (4 atoms, 3,456 k-points, spin-polarised): from 7 s to 38 s (both of those: 1 step) on 16 vCPUs, summing to 2.5 min."]}}